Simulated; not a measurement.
{"formula": "Rb3Ba2RuO6", "space_group": "C2/m", "property": "magnetic ground state among collinear orders", "method": {"name": "r²SCAN", "program": "dft", "known_error": "On insulators without a U in our tests, it told rightly whether a magnet has a net moment or is an antiferromagnet in 124 of 135, missed measured ordered moments by 0.4 μB on average, and gave an order to 9 of 22 that really have none. Its competing phases and elements may have used any of our builds. Put on one zero, their energies agreed within 0.13 meV per atom in nine of ten, but about one magnetic run in fifty ended in another state."}, "notes": ["The moments are spins alone, and a site's is that within a sphere whose radius is about 0.4 of its atom's shortest bond. That holds only a third to three quarters of a 4d or 5d ion's spin.", "A label such as O1 counts that element's sites, in the structure's order."], "caution": "Some of these results are doubtful; see the notes after them.", "values": {"magnetic_order": "antiferromagnetic", "kind_of_order_is_decided_in_this_method": true, "net_moment_μB_per_formula_unit": 0.0, "site_moments_μB": {"Ru": [1.66, -1.66], "O1": [0.12, -0.12], "O2": [0.12, -0.12]}, "list_of_orders": [{"order": "the ground state's order (spins opposed in 2/3 of the Ru–Ru pairs at 6.38 Å and all at 6.69 Å)", "energy_meV_per_magnetic_atom": -6.5}, {"order": "spins opposed in 2/3 of the Ru–Ru pairs at 6.38 Å and none at 6.69 Å", "energy_meV_per_magnetic_atom": -4.6}, {"order": "spins opposed in none of the Ru–Ru pairs at 6.38 Å and all at 6.69 Å", "energy_meV_per_magnetic_atom": -3.4}, {"order": "parallel spins", "energy_meV_per_magnetic_atom": 0}]}, "structure": {"cell": {"a": 6.372, "b": 11.056, "c": 6.692, "beta": 108.41}, "sites": [["Rb", "2a", 0, 0, 0], ["Rb", "4g", 0, 0.3395, 0], ["Ba", "4h", 0, 0.1672, 0.5], ["Ru", "2d", 0, 0.5, 0.5], ["O", "4i", 0.2995, 0, 0.6812], ["O", "8j", 0.1902, 0.3704, 0.6811]], "relaxed_in": "r²SCAN", "starting_structure": "a calculated one from the Alexandria database"}, "ground_state": {"method": "r²SCAN", "program": "dft", "energy_above_hull_meV_per_atom": 20}, "notes_on_the_results": {"notes": ["By their coarse meshes of k-points, the list's energies can be several meV off.", "Spins are opposed in 2/3 of the Ru–Ru pairs at 6.38 Å and in all at 6.69 Å. With its spins parallel, the net moment is 3.00 μB per formula unit, which counts the spin outside the spheres too.", "This is the lowest state found from seven collinear starts. The list's distances and energies, per Ru, are from rougher runs with fewer k-points, on the structure relaxed from parallel spins. With the full k-points, and relaxed only where that promised a gain, this state lies 6.5 meV per Ru below parallel spins. Relaxing this order promised next to no gain, so its structure is the one to which the parallel start relaxed. The list leaves out the state without moments, which lies at +1225.", "Without a U, the gap in r²SCAN of a compound with moments on an open d shell can be several times too narrow.", "The ground state leaves out spin–orbit coupling, which is strong on Ru, and can change or remove the moments, and with them the order and any gap."]}}